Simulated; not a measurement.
{"formula": "Y5MgAl4", "space_group": "P4/mmm", "property": "orbital make-up of the electronic states", "method": {"name": "r²SCAN, with Löwdin's projections of the states", "program": "our DFT code", "known_error": "In our tests on 61 crystals, our DFT code and VASP agreed within 0.05 eV on a centre and 1 point on a share nine times in ten, but another choice of orbitals often changes a share by 10 to 60% of itself, and typically moves a centre by 0.1 eV, or by 0.3 for an early metal's d and 0.7 for a metal's p."}, "notes": ["Our DFT code projects the states on free atoms' orbitals, made orthogonal by Löwdin's method, and our own script averages over energy, so counts and shares are approximate.", "A shell's centre is the mean energy of the middle 80% of its filled states, over all its element's atoms, and its marks are the means around their 10% and 90% points. Its count includes its share of the bonds, so a formally empty shell has one too.", "Energies are from the Fermi level, and states are counted down to −17 eV. A shell may have gaps between its marks, so its centre is a mean and needn't be a level. Weight in a distant band can pull a mark far out, and the centre too.", "Densities of states are of both spins, and are converged to about 5%, except beside narrow peaks and in dips. Those at the Fermi level are averaged over about 0.1 eV, so beside a steep edge they take in its tail.", "The rest of the states lies in shells that aren't named, such as most elements' outer s, or in no orbital, as between the atoms. Most metals' empty p shells aren't projected on, so their neighbours' counts and shares take in part of that weight.", "The d shell of Y is wide enough to take in part of the neighbours' states, so its weight in the filled states and at the Fermi level can be too high."], "values": {"filled_shells": {"Y 4d": {"electrons_per_atom": 2.3, "centre_eV": -1.86, "lower_mark_eV": -4.9, "upper_mark_eV": -0.3}, "Al 3p": {"electrons_per_atom": 2.2, "centre_eV": -2.16, "lower_mark_eV": -4.8, "upper_mark_eV": -0.7}}, "states_at_the_fermi_level_per_eV_per_atom": 0.44, "mean_states_per_eV_per_atom_in_ranges_from_the_fermi_level": {"−1.5 to 0 eV": 0.61, "−0.3 to 0 eV": 0.47, "0 to 0.3 eV": 0.4, "0 to 1.5 eV": 0.89}, "shares_at_the_fermi_level_percent": {"Y 4d": 71, "Al 3p": 15, "the rest": 14}, "states_at_the_fermi_level_per_eV_per_atom_of_its_element": {"Y 4d": 0.62, "Al 3p": 0.16}}, "structure": {"cell": {"a": 3.642, "c": 18.218}, "sites": [["Y", "1a", 0, 0, 0], ["Y", "2g", 0, 0, 0.1951], ["Y", "2g", 0, 0, 0.3912], ["Mg", "1d", 0.5, 0.5, 0.5], ["Al", "2h", 0.5, 0.5, 0.0974], ["Al", "2h", 0.5, 0.5, 0.2949]], "relaxed_in": "r²SCAN", "starting_structure": "a calculated one from the Alexandria database"}, "ground_state": {"method": "r²SCAN", "program": "our DFT code", "energy_above_hull_meV_per_atom": 33, "magnetic_order": "none"}, "notes_on_the_results": {"notes": ["Within 1.5 eV of the Fermi level the density of states, per eV and atom and averaged over about 0.1 eV, is highest (1.35) at +1.00 eV. Within 1.5 eV of the Fermi level it is lowest (0.40) at +0.20 eV."]}, "run_times": {"this_property": ["Our DFT code, r²SCAN single point with density of states (10 atoms, 300 k-points, 1,296-point k-mesh for the density of states): 17 s on 16 vCPUs (AMD EPYC)."]}}